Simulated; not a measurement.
{"formula": "Sr2MnO4", "space_group": "P2_1/c", "property": "relaxed structure and formation energy", "method": {"name": "r²SCAN+U (U = 1.7 eV on Mn)", "program": "dft", "known_error": "On oxides and halides with a U in our tests, it missed measured formation enthalpies by 0.03 eV per atom and volumes by 1% on average. Its competing phases and elements may have used any of our builds. Put on one zero, their energies agreed within 0.13 meV per atom in nine of ten, but about one magnetic run in fifty ended in another state."}, "notes": ["DFT took every step of the relaxation. No distortion of lower symmetry was looked for, except any that an order of spins or orbitals brings, so the crystal may be unstable against one.", "The hull is built from a list of measured and predicted phases of these elements, in the same method. Most of those were relaxed by a learned potential and then loosely by DFT, which in a few left the potential's cell as it was.", "The energies of the metals with a U, and of O₂, F₂ and Cl₂, each have a shift that is fitted to measured formation enthalpies.", "A label such as Sr1 counts that element's sites, in the structure's order.", "The formation energy is relative to fcc Sr (ferromagnetic in r²SCAN, unlike the real metal; the moments lower that metal by about 8 meV per Sr atom), Mn's fitted energy and O₂'s fitted energy.", "In our tests on oxides, the gap in r²SCAN with a U missed measured ones by 0.5 eV on average, and was about as often too wide as too narrow.", "r²SCAN+U can choose the wrong magnetic order, or give one to a crystal that really has none."], "caution": "Some of these results are doubtful; see the notes after them.", "structure": {"cell": {"a": 5.735, "b": 7.336, "c": 10.97, "beta": 116}, "sites": [["Sr", "4e", 0.0174, 0.0116, 0.3027], ["Sr", "4e", 0.298, 0.6469, 0.5729], ["Mn", "4e", 0.3487, 0.2153, 0.5813], ["O", "4e", 0.1392, 0.1702, 0.1336], ["O", "4e", 0.2539, 0.1565, 0.9247], ["O", "4e", 0.2941, 0.521, 0.0741], ["O", "4e", 0.3186, 0.7675, 0.3051]], "relaxed_in": "r²SCAN+U (U = 1.7 eV on Mn)", "before_relaxation": {"source": "a guess, made by putting other elements into a known structure and scaling its cell", "space_group": "P2_1/c", "cell": {"a": 5.823, "b": 7.38, "c": 11.146, "beta": 118.52}, "sites": [["Sr", "4e", 0.0334, 0.0035, 0.3046], ["Sr", "4e", 0.3248, 0.6514, 0.5807], ["Mn", "4e", 0.3384, 0.2223, 0.5824], ["O", "4e", 0.1288, 0.1886, 0.1349], ["O", "4e", 0.2236, 0.1695, 0.9273], ["O", "4e", 0.3185, 0.5067, 0.1025], ["O", "4e", 0.3362, 0.733, 0.3409]]}}, "values": {"formation_energy_eV_per_atom": -2.577, "energy_above_hull_meV_per_atom": 163, "band_gap_eV": 1.08, "gap_is_direct": false, "least_direct_gap_eV": 1.09, "density_g_per_cm3": 4.71, "volume_Å3_per_atom": 14.81, "magnetic_order": "antiferromagnetic", "kind_of_order_is_decided_in_this_method": true, "net_moment_μB_per_formula_unit": 0.0, "dimensions_of_bonding": 3, "is_polar": false, "nearest_neighbours_Å": {"Mn–O": 1.76, "Sr–O": 2.44}, "neighbours": {"Sr1": "8 O at 2.48 to 2.85 Å", "Sr2": "8 O (6 at 2.44 to 2.70 and 2 at 3.12 to 3.18 Å) and 1 Mn at 3.18 Å [3 more O at 3.65 to 3.75 Å]", "Mn": "4 O (2 at 1.76, 1 at 1.77 and 1 at 1.82 Å) [MnO₄ tetrahedron, angles 96 to 120°]", "O1": "1 Mn at 1.76 Å and 4 Sr at 2.53 to 2.85 Å", "O2": "1 Mn at 1.82 Å and 5 Sr (4 at 2.56 to 2.82 and 1 at 3.18 Å)", "O3": "1 Mn at 1.76 Å and 3 Sr (1 at 2.44, 1 at 2.67 and 1 at 2.70 Å)", "O4": "1 Mn at 1.77 Å and 4 Sr (1 at 2.48, 2 at 2.58 and 1 at 3.12 Å)"}, "shortest_distances_of_other_pairs_Å": {"Sr–Sr": 3.68}, "lowest_mixture_of_other_formulas": [{"formula": "Sr7Mn4O15", "space_group": "P2_1/c", "share_of_atoms": 0.929, "formation_energy_eV_per_atom": -2.709, "structure_is_from": "the Materials Project"}, {"formula": "SrO", "space_group": "Fm-3m", "share_of_atoms": 0.071, "formation_energy_eV_per_atom": -3.05, "structure_is_from": "the Materials Project"}], "energy_above_that_mixture_meV_per_atom": 157}, "measured": ["Measured on Sr2MnO4 (I4/mmm): volume 12.80 Å³/atom (diffraction)."], "notes_on_the_results": {"notes": ["The crystal's relaxation moved far from the starting structure.", "Through its 8 O, Sr1 shares faces with 6 Sr, edges with 1 Sr and 2 Mn, and corners with 4 Sr and 4 Mn. Through its 8 O, Sr2 shares faces with 5 Sr, edges with 1 Sr and 3 Mn, and corners with 8 Sr and 2 Mn. Through its 4 O, Mn shares edges with 5 Sr, and corners with 6 Sr.", "The crystal lies 163 meV per atom above another structure of this formula, a measured one (COD 1008125) in space group I4/mmm. That structure has a formation energy of −2.740 eV per atom and 12.9 Å³ per atom, and is listed with 7 atoms in its primitive cell. On its own mesh of k-points, that structure's gap is 1.2 eV in r²SCAN+U (a full calculation may find another magnetic order, and a gap that differs by about 1 eV).", "Occupations of the d shells' natural orbitals, out of 1 for each spin, with U = 1.7 eV on Mn: Mn, majority 0.99 × 3, 0.48, 0.47 and minority 0.31, 0.30, 0.23, 0.18, 0.17.", "The electrons with a U may settle in several states, and this is the lowest that a search found in this cell.", "The band gap is indirect, from the zone-boundary point k = (0.5, 0, 0) to the zone-boundary point k = (0.5, 0, −0.5). The least direct gap lies at the zone-boundary point k = (0.5, 0, 0). Here k is in the reciprocal axes of the conventional cell."]}, "run_times": {"relaxation_and_ground_state": ["The learned potential PET-OMat, first guess at the structure, which DFT may not use (28 atoms): 12 s on 4 vCPUs (AMD EPYC).", "r²SCAN+U single point, 43 runs: from 11 s (28 atoms, 48 k-points, light settings) to 76 s (28 atoms, 90 k-points, spin-polarised) on 16 vCPUs (AMD EPYC), summing to 19 min.", "r²SCAN+U single point, 5 runs (28 atoms, light settings): from 18 s (40 k-points) to 36 s (18 k-points, spin-polarised) on 4 vCPUs (AMD EPYC), summing to 2.4 min.", "r²SCAN+U search for the lowest filling of the orbitals, 4 runs (28 atoms, spin-polarised, light settings): from 29 s to 62 s (both of those: 6 k-points) on 4 vCPUs (AMD EPYC), summing to 2.7 min.", "r²SCAN+U relaxation, 4 runs (28 atoms, spin-polarised): from 26 s (48 k-points, 2 steps) to 42 s (40 k-points, 7 steps) on 16 vCPUs (AMD EPYC), summing to 2.2 min.", "r²SCAN+U single point with band energies, 3 runs (28 atoms, 90 k-points, spin-polarised): from 53 s (bands at 11 k-points) to 1.8 min (bands at 82 k-points) on 16 vCPUs (AMD EPYC), summing to 3.6 min.", "Together these used 7.1 vCPU-hours."]}}